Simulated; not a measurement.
{"formula": "Mg3V4(PO4)6", "space_group": "P-1", "property": "electronic permittivity and Born charges", "method": {"name": "HSE06 perturbation theory, with the ions held, on the structure from r²SCAN+U (U = 1 eV on V), in its magnetic order", "program": "dft", "known_error": "In our tests of HSE06 on 15 magnetic insulators, beside four in which it gave no value or didn't finish, the electronic permittivity was typically 6% from the measured one, and no crystal's mean error was much over 10%, except in two compounds of Eu, whose values were 20 and 51% too high."}, "notes": ["The indices and the reflectance, at normal incidence, hold well below the gap and above the vibrations, and the polarisability is by Clausius and Mossotti's relation. A single permittivity is a mean over directions, and the single index and the reflectance follow from the mean electronic permittivity. The principal indices are listed lowest first, and the birefringence is their spread.", "Tensors have x along a and y in the plane of a and b, and a Born tensor is that of the atom at its site's listed position, with a row for each direction of the field. An element's sites are numbered in the structure's order.", "The structure's stability wasn't tested in HSE06.", "The remaining notes are on the crystal's structure and ground state.", "In our tests on oxides, the gap in r²SCAN with a U missed measured ones by 0.5 eV on average, and was about as often too wide as too narrow.", "r²SCAN+U can choose the wrong magnetic order, or give one to a crystal that really has none."], "structure": {"cell": {"a": 6.347, "b": 7.905, "c": 9.33, "alpha": 105.43, "beta": 108.62, "gamma": 101.25}, "sites": [["Mg", "1a", 0, 0, 0], ["Mg", "2i", 0.2797, 0.8109, 0.2894], ["V", "2i", 0.0467, 0.7152, 0.5223], ["V", "2i", 0.3894, 0.4632, 0.1156], ["P", "2i", 0.0869, 0.5903, 0.8335], ["P", "2i", 0.2274, 0.1442, 0.7694], ["P", "2i", 0.3932, 0.2303, 0.3666], ["O", "2i", 0.0144, 0.1811, 0.66], ["O", "2i", 0.0623, 0.541, 0.654], ["O", "2i", 0.1036, 0.7849, 0.9139], ["O", "2i", 0.1238, 0.5427, 0.1636], ["O", "2i", 0.2131, 0.9441, 0.7078], ["O", "2i", 0.2286, 0.1998, 0.9427], ["O", "2i", 0.2438, 0.2797, 0.4609], ["O", "2i", 0.2683, 0.0377, 0.235], ["O", "2i", 0.3079, 0.5401, 0.9191], ["O", "2i", 0.3743, 0.7685, 0.5072], ["O", "2i", 0.4509, 0.3671, 0.2858], ["O", "2i", 0.4571, 0.2622, 0.771]], "relaxed_in": "r²SCAN+U (U = 1 eV on V)", "starting_structure": "a calculated one from the Materials Project"}, "values": {"electronic_permittivity": 3.12, "refractive_index": 1.77, "principal_refractive_indices": [1.746, 1.764, 1.787], "birefringence": 0.041, "reflectance_below_the_gap": 0.077, "electronic_polarisability_Å3_per_formula_unit": 40.2, "electronic_permittivity_tensor": [[3.13, 0.03, -0.07], [0.03, 3.12, -0.01], [-0.07, -0.01, 3.11]], "born_charges_e": [{"site": "Mg1", "mean": 2.37, "tensor": [[2.07, 0.02, -0.11], [0.02, 2.66, 0.27], [-0.18, -0.01, 2.38]]}, {"site": "Mg2", "mean": 2.21, "tensor": [[2.32, -0.07, -0.09], [-0.07, 2.31, 0], [-0.12, -0.04, 2.0]]}, {"site": "V1", "mean": 3.79, "tensor": [[4.12, -0.03, -0.24], [0.08, 3.67, 0.52], [-0.2, 0.33, 3.57]]}, {"site": "V2", "mean": 3.61, "tensor": [[3.24, 0.24, -0.16], [0.21, 3.69, -0.55], [-0.17, -0.12, 3.91]]}, {"site": "P1", "mean": 3.87, "tensor": [[4.17, -0.09, 0.1], [-0.4, 3.25, -0.34], [0, -0.33, 4.19]]}, {"site": "P2", "mean": 4.0, "tensor": [[3.53, 0.2, -0.01], [-0.01, 4.45, 0.5], [0.22, 0.6, 4.02]]}, {"site": "P3", "mean": 4.13, "tensor": [[4.67, -0.02, -0.02], [0.25, 3.95, -0.38], [-0.29, -0.68, 3.78]]}, {"site": "O1", "mean": -1.83, "tensor": [[-1.74, 0.3, -0.37], [0.37, -1.72, 0.55], [-0.57, 0.65, -2.04]]}, {"site": "O2", "mean": -2.02, "tensor": [[-1.15, 0.18, 0.37], [0.02, -1.88, 0.27], [0.48, -0.01, -3.03]]}, {"site": "O3", "mean": -1.59, "tensor": [[-1.41, 0.43, 0.21], [0.44, -1.89, -0.36], [0.23, -0.35, -1.48]]}, {"site": "O4", "mean": -1.8, "tensor": [[-2.65, -0.53, 0.18], [-0.32, -1.52, -0.04], [0.25, -0.01, -1.22]]}, {"site": "O5", "mean": -1.94, "tensor": [[-1.11, 0.13, 0.08], [0.23, -2.92, -1.3], [0.11, -1.18, -1.79]]}, {"site": "O6", "mean": -1.88, "tensor": [[-1.25, -0.18, 0.41], [-0.16, -1.7, -0.47], [0.47, -0.43, -2.68]]}, {"site": "O7", "mean": -2.03, "tensor": [[-3.67, 0.02, 0.84], [-0.1, -1.07, 0.07], [0.77, 0.01, -1.36]]}, {"site": "O8", "mean": -1.75, "tensor": [[-1.39, 0, -0.16], [-0.08, -2.16, -0.52], [-0.12, -0.25, -1.72]]}, {"site": "O9", "mean": -2.0, "tensor": [[-2.57, 0.5, -0.53], [0.45, -1.47, 0.67], [-0.55, 0.7, -1.97]]}, {"site": "O10", "mean": -1.99, "tensor": [[-2.87, 0.05, -0.72], [0.18, -1.3, 0.28], [-0.51, 0.33, -1.79]]}, {"site": "O11", "mean": -2.04, "tensor": [[-1.23, -0.39, 0.19], [-0.37, -2.72, 1.42], [0.22, 1.43, -2.19]]}, {"site": "O12", "mean": -1.92, "tensor": [[-2.04, -0.74, -0.04], [-0.73, -2.32, -0.45], [-0.15, -0.66, -1.4]]}]}, "ground_state": {"method": "r²SCAN+U", "program": "dft", "energy_above_hull_meV_per_atom": 0, "magnetic_order": "antiferromagnetic"}, "run_times": {"this_property": ["HSE06 single point (74 atoms, 6 k-points, spin-polarised): 31 min on 16 vCPUs (AMD EPYC).", "HSE06 DFPT permittivity and Born charges with their ground state (74 atoms, 6 k-points, further k-points of its own for the field's response, spin-polarised): 31 min on 32 vCPUs (Intel Xeon).", "Together these used 25 vCPU-hours."]}}